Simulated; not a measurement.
{"formula": "Sr5SeS4", "space_group": "C2/m", "property": "point defect", "of": {"defect": "S on Se's site"}, "method": {"name": "r²SCAN+rVV10 supercell at one k-point, searched from several starting structures in PBEsol, corrected for its size, and set against HSE06's band edges", "program": "VASP 6.6.1, with our DFT code for the band edges and the permittivity, and pydefect 0.10.1 for the correction", "known_error": "This sort of defect wasn't checked systematically, but donors' levels deeper than 0.1 eV were 0.4 eV from measured ones on average, and anion vacancies' 0.6 eV, and localised holes were up to 0.8 eV too deep; formation energies were 0.5 eV off for Schottky and Frenkel pairs, nearly all in halides, and a like calculation of neutral oxygen vacancies was 0.8 eV off."}, "notes": ["Charges from +2 to −2 were calculated, in a supercell of 50 atoms whose images lie 10.5 Å apart. There, at one mean-value k-point, away from Γ, VASP relaxed 17 defect structures with PBEsol, and then, with r²SCAN+rVV10, the best at each charge that the defect held. A relaxation stops, often at its first step in the second functional, once it is predicted to gain under 4 meV more in the first or 8 meV in the second, and that gain is counted. One that runs out of steps may have up to 50 meV left. The size correction (after Kumagai and Oba) uses a static permittivity of 10.3.", "The remaining notes are on the crystal's structure and ground state.", "The gap in r²SCAN+rVV10 is typically 20 to 30% too narrow, by our tests."], "caution": "Some of these results are doubtful; see the notes after them.", "values": {"host_band_gap_eV": 3.29, "stable_charges": [1, 0], "transition_levels": [{"charges": "+1/0", "above_valence_band_eV": 0.0, "below_conduction_band_eV": 3.29}], "formation_energy_with_fermi_level_at_valence_band_top_eV": {"+1": -0.03, "0": -0.03}, "formation_energy_with_fermi_level_in_mid_gap_eV": -0.03, "growth_for_these_energies": {"favours_the_defect": "most", "chemical_potentials_from_elements_at_0_K_eV": {"S": -4.98, "Se": -4.78}, "in_equilibrium_with": ["solid SrS from the Materials Project", "solid SrSe from the Materials Project"]}, "unpaired_electrons": {"+1": 1, "0": 0}}, "structure": {"cell": {"a": 14.216, "b": 4.285, "c": 10.502, "beta": 119.5}, "sites": [["Sr", "2a", 0, 0, 0], ["Sr", "4i", 0.2019, 0, 0.8045], ["Sr", "4i", 0.3969, 0, 0.6034], ["Se", "2c", 0, 0, 0.5], ["S", "4i", 0.2007, 0, 0.2981], ["S", "4i", 0.4008, 0, 0.0996]], "relaxed_in": "r²SCAN+rVV10", "starting_structure": "a calculated one from the Alexandria database"}, "ground_state": {"method": "r²SCAN+rVV10", "program": "our DFT code", "energy_above_hull_meV_per_atom": 5, "magnetic_order": "none"}, "notes_on_the_results": {"notes": ["Aligned by the mean electrostatic potential, HSE06's valence-band top lies 0.37 eV below r²SCAN+rVV10's, and its conduction-band bottom 0.21 eV above r²SCAN+rVV10's, whose gap is 2.71 eV with the supercell's settings. Unless it is said below, a deep level stays put while those edges move, so its depth changes by that edge's shift.", "At the level (+1/0) the hole is localised on a pair of Se that were 4.29 Å apart, though it is at the point of spreading. Its energy is taken from the orbital that it empties, in the distorted cell with that orbital filled, since r²SCAN would spread it out, and moves with the valence-band top from r²SCAN to HSE06.", "At a charge of 0, it has 6 Sr at 3.03 Å, where Se had 6 Sr at 3.08 Å. At a charge of +1 the defect has the localised hole. It is shared by two Se, which close from 4.29 to 3.90 Å and hold 38% and 36% of its orbital.", "These energies put the crystal 5 meV per atom above its competing phases of other formulas, which is within the functional's error, so it is taken as level with them, which narrows the chemical potentials' range or fixes them.", "These further numbers aren't settled. The distortion that traps the hole costs 0.61 eV, so that its light would peak at 2.68 eV.", "With the Fermi level at the valence-band top, the formation energy is 1.26 eV at a charge of +2. By these runs that charge is never stable, and in a larger cell the defect may not keep it.", "With the Fermi level less than 0.03 eV above the valence-band top its energy is below zero, so it would form until it had pushed the Fermi level back. When neutral it costs about nothing, so it mixes freely with the host.", "The level (+1/0) lies so near the valence-band top that the charge +1 may not be stable. An electron that might trap itself beside it wasn't sought. Only the nearest neighbours are listed, so longer bonds may be left out. HSE06 often makes so wide a gap too narrow, by a few tenths of an eV or, in the widest, by over 2 eV, so levels may lie further from one edge or both than is given, and one just inside the true gap may be missed. The edges' error also passes into the formation energies of charged states, and of those with a shallow or localised carrier."]}, "run_times": {"this_property": ["Our DFT code, r²SCAN single point, 2 runs (10 atoms): 6 s (36 k-points) and 16 s (144 k-points) on 4 vCPUs (AMD EPYC).", "Our DFT code, r²SCAN single point with band energies (10 atoms, 36 k-points, bands at 86 k-points): 8 s on 16 vCPUs (AMD EPYC).", "Our DFT code, r²SCAN single point with band energies (10 atoms, 36 k-points, bands at 33 k-points): 13 s on 4 vCPUs (AMD EPYC).", "Our DFT code, HSE06 single point with band energies (10 atoms, 36 k-points, bands at 1 k-point): 43 s on 16 vCPUs (Intel Xeon).", "Our DFT code, r²SCAN single point with band energies (10 atoms, 81 k-points, bands at 4 k-points): 12 s on 4 vCPUs (Intel Xeon).", "Our DFT code, r²SCAN DFPT Γ-point phonons, permittivity and Born charges with their ground state (10 atoms, 36 k-points, further k-points of its own for the field's response): 22 s on 16 vCPUs (Intel Xeon).", "pydefect, finite-size charge corrections, 20 runs: 2 to 3 s each on 4 vCPUs (AMD EPYC), summing to 49 s.", "Its runs, timed or not, include those on the perfect crystal, and any on an element, but not those behind its hull of competing phases."]}}